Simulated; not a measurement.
{"formula": "CaSnO3", "space_group": "Pnma", "property": "the elastic constants, and the bulk, shear and Young's moduli", "method": {"name": "small strains, starting from the crystal as relaxed in MS2", "program": "VASP 6.6.1", "run_in": "MS2", "as_run": ["VASP strained the relaxed crystal, in MS2."], "in_general": "The cell is strained slightly along each independent direction, its atoms are relaxed, and the elastic constants are read from the stresses, in the ground state's own method and magnetic order. The moduli are Hill's means for a dense polycrystal at 0 K. They say how a perfect crystal gives at first, and nothing of when it yields or breaks. Our DFT code, VASP or ABINIT gives the forces and stresses, and our own scripts fit the constants to them. Outside our DFT code they also relax the atoms, and they correct VASP's stress for its cutoff."}, "notes": ["VASP strained the relaxed crystal, in MS2."], "values": {"bulk_modulus_in_GPa": 152, "shear_modulus_in_GPa": 82, "Young's_modulus_in_GPa": 208}, "structure": {"cell": {"a": 5.715, "b": 7.928, "c": 5.536}, "sites": [["Ca", "4c", 0.0547, 0.25, 0.4851], ["Sn", "4a", 0, 0, 0], ["O", "4c", 0.4579, 0.25, 0.6073], ["O", "8d", 0.2007, 0.5563, 0.697]], "relaxed_in": "MS2", "starting_structure": "a measured one from the Crystallography Open Database"}, "notes_on_the_results": {"notes": ["Elastic constants in GPa (atoms relaxed under strains of about 1%, x along a and y in the plane of a and b): C₁₁ = 278, C₁₂ = 91.7, C₁₃ = 110, C₂₂ = 260, C₂₃ = 91.2, C₃₃ = 245, C₄₄ = 72.9, C₅₅ = 83.9, C₆₆ = 91.2.", "A polycrystal, by Hill's mean: bulk modulus 152 GPa, shear modulus 81.9 GPa, Young's modulus 208 GPa, Poisson's ratio 0.27."]}, "run_times": {"this_calculation": ["The learned potential PET-OMat, finite-difference Hessian to precondition DFT's relaxation, 7 runs (20 atoms): 9 to 12 s each on 4 vCPUs (AMD EPYC), summing to 78 s.", "VASP, MS2 relaxation in a fixed cell for the elastic constants, 7 runs (20 atoms, 72 k-points): from 9.6 min (2 steps) to 30 min (7 steps) on 16 vCPUs (AMD EPYC), summing to 1.9 h.", "Together these used 31 vCPU-hours."]}}